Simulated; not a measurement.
{"formula": "NaTaF6", "space_group": "Fm-3m", "property": "refractive index and optical absorption", "method": {"name": "r²SCAN by independent particles, moved to HSE06's gap, without excitons, local fields, phonons or spin–orbit coupling", "program": "dft", "known_error": "In our tests on 54 crystals with direct gaps over 1.2 eV, it missed the refractive index measured below the gap by 3% on average, while Abbe numbers were about a quarter too high, and absorption near the edge was often only half the measured."}, "notes": ["The onsets share the error of HSE06's gap. We have no test on such crystals, and in our tests on other compounds of early transition metals HSE06 was usually wider than the measured gap, mostly an edge of absorption, by 0.4 to 1.0 eV.", "The remaining notes are on the crystal's structure and ground state.", "The gap of a halide in r²SCAN is typically 25 to 35% too narrow, by our tests.", "With spin–orbit coupling a gap in r²SCAN is usually too narrow, so it needn't be nearer the real one than the gap without."], "caution": "Some of these results are doubtful; see the notes after them.", "values": {"refractive_index_at_long_wavelengths": 1.38, "electronic_permittivity": 1.9, "refractive_index_at_589_nm": 1.39, "abbe_number": 67, "onset_of_direct_absorption_at_1_per_μm_eV": 8.75, "onset_above_band_gap_eV": 0.06, "onset_of_direct_absorption_at_10_per_μm_eV": 9.19, "direct_absorption_at_589_nm_per_μm": 0, "efficiency_of_an_ideal_solar_cell_0.5_μm_thick_by_direct_absorption_percent": 0.0}, "structure": {"cell": {"a": 8.352}, "sites": [["Na", "4a", 0, 0, 0], ["Ta", "4b", 0.5, 0.5, 0.5], ["F", "24e", 0.2719, 0, 0]], "relaxed_in": "r²SCAN", "starting_structure": "a calculated one, made by putting other elements into a structure from the Materials Project or the Crystallography Open Database and relaxing it with the learned potential PET-OMat"}, "ground_state": {"method": "r²SCAN", "program": "dft", "energy_above_hull_meV_per_atom": 0, "magnetic_order": "none"}, "notes_on_the_results": {"notes": ["Every transition is moved up by 1.54 eV, which makes the least direct gap 8.69 eV, as in HSE06. That is also its band gap.", "The transition across r²SCAN's least direct gap, at Γ, is forbidden or nearly so: its Kane energy 2|p|²/m is under 0.01 eV. The first transition at that point whose mean Kane energy is 1 eV or more lies 0.55 eV higher.", "Up to 16 eV, the mean ε₂, smoothed by 0.1 eV, has peaks of 8.4 at 9.3 eV, 1.4 at 10.1 eV, 3.5 at 14.3 eV and 2.8 at 15.1 eV.", "Spin–orbit coupling, which is left out, narrows the least direct gap by 0.15 eV, and may move the onsets by as much."]}, "run_times": {"this_property": ["HSE06 single point (8 atoms, 4×4×4 k-mesh): 9 s on 16 vCPUs (Intel Xeon).", "r²SCAN single point with independent-particle optics (8 atoms, 5×5×5 k-mesh, 71 bands, k·p interpolation between the k-points): 13 s on 4 vCPUs (AMD EPYC).", "r²SCAN single point with independent-particle optics (8 atoms, 5×5×5 k-mesh, 1 k-point for the optics, 27 empty bands): 10 s on 4 vCPUs (Intel Xeon).", "Together these used 3.9 vCPU-minutes."]}}